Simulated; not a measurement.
{"formula": "KIO4", "space_group": "I4_1/a", "property": "self-trapping of a carrier as a small polaron", "of": {"carrier": "electron"}, "method": {"name": "r²SCAN supercell at one k-point, searched from several distortions in PBEsol, with the carrier's self-interaction avoided by taking its energy from an orbital of the distorted, neutral cell and its forces from a run with a twentieth of it, and corrected for the cell's size", "program": "VASP 6.6.1, with our DFT code for the permittivities, and pydefect 0.10.1 for the correction", "known_error": "In 34 cases in oxides and halides, of which only three were free holes, it agreed with measurement on whether a carrier traps itself."}, "notes": ["The supercell has 60 atoms, and its images lie 11.0 Å apart. In that cell, at one mean-value k-point, away from Γ, VASP relaxed two starting distortions with PBEsol, and then with r²SCAN the lowest that stayed localised. In r²SCAN, at that k-point, the undistorted cell's lowest empty orbital is 76% on O, 17% on I and 7% on K, counting only what lies within spheres about the atoms, which would miss much of it if it is s-like. The electron's level is the energy of the lowest empty orbital of the distorted, neutral cell.", "The values leave out spin–orbit coupling.", "The remaining notes are on the crystal's structure and ground state.", "The gap in r²SCAN is typically 20 to 30% too narrow, by our tests."], "caution": "Some of these results are doubtful; see the notes after them.", "structure": {"origin_choice": 2, "cell": {"a": 5.746, "c": 12.481}, "sites": [["K", "4a", 0, 0.25, 0.125], ["I", "4b", 0, 0.25, 0.625], ["O", "16f", 0.1334, 0.0314, 0.7046]], "relaxed_in": "r²SCAN", "starting_structure": "a calculated one from the Materials Project"}, "values": {"trapping_energy_eV": null}, "ground_state": {"method": "r²SCAN", "program": "our DFT code", "energy_above_hull_meV_per_atom": 78, "magnetic_order": "none"}, "notes_on_the_results": {"notes": ["The numbers below aren't settled, and the electron may not be trapped at all, since it is spread over many atoms, and bound only by the correction for the cell's size.", "The electron traps itself, and gains 0.32 eV over a free one at the conduction-band bottom. Its level lies 1.42 eV below that edge, and the distortion costs 1.10 eV of that.", "22% of its orbital is on one O, with 53% in all on three more O and 17% on one I nearby. The first O's bond to I, of 1.77 Å, lengthens by 0.10 Å, and its 2 bonds to K, of 2.78 to 2.84 Å, shorten by between 0.09 and 0.13 Å.", "These energies already include pydefect's correction for the cell's small size, mostly for the ions' polarisation beyond it. It lowers the electron's energy by 0.40 eV and deepens its level by 0.82 eV, but those parts depend on the supercell, and only the totals belong to the crystal. The correction uses a high-frequency permittivity of 2.6 to 2.7 by axis, and a static permittivity of 5.4 to 5.9 by axis.", "Hopping barrier: not settled, since at a hop's midpoint the carrier spreads too far for this cell to show whether it is still bound."]}, "run_times": {"this_property": ["Our DFT code, r²SCAN single point (12 atoms, 4×4×4 k-mesh): 11 s on 4 vCPUs (Intel Xeon).", "Our DFT code, r²SCAN DFPT Γ-point phonons, permittivity and Born charges with their ground state (12 atoms, 4×4×4 k-mesh, further k-points of its own for the field's response): 17 s on 16 vCPUs (AMD EPYC).", "pydefect, finite-size charge corrections, 5 runs: 2 to 3 s each on 4 vCPUs (AMD EPYC), summing to 14 s."]}}